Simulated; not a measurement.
{"material": "amorphous SiO₂/largely crystalline HfO₂ with an oxide layer of 50% Ca and 50% Ga", "family": "dipole layers between amorphous silica and largely crystalline hafnia", "design": {"dopant": "Ca", "codopant": "Ga", "share": 50}, "added_cations_1e14_per_cm2": {"Ca": 3.63, "Ga": 3.63}, "method": "Learned potentials made this structure. NEP89 quenched the two films, and PET-MAD relaxed them, and then, with every mass set to 25 u, melted the middle of the stack at 5000 K, held it at 3200 K for 4.5 ps, cooled it to 1400 K in 9 ps and then to 100 K, and relaxed it. r²SCAN at 500 eV (PAW, Γ point, dipole correction) then relaxed it for up to 12 steps, towards 0.12 eV/Å. Atoms tagged 0 stayed where the potentials put them, and those tagged 2 moved as one body. The undoped stacks' and crystalline oxides' values were calculated beforehand in the DFT code, with the same PAW files. A threshold shift is the vacuum step of a blank, which is the same stack with a layer of HfO₂, less this stack's.", "check_against_measurements": "This method missed its check: for six elements, differences between mean shifts were 0.32 V off, where 0.25 was allowed and predicting no change gives 0.44. That supports a large change's direction, and not its size. The other quantities are unchecked. No measured shift was compared for Ca. No measured shift was compared for Ga.", "limits": "There is no silicon channel, gate metal or fixed charge, and the layer was put at the interface by hand. The potentials have no explicit long-range electrostatics. PET-MAD's energies favour large dipoles more than r²SCAN's do, so it probably exaggerates differences between layers. The slab's free faces can set its gap. The melt's height is fixed by an assumed volume for each oxide, which the added thickness mostly repeats.", "note": "This is one small glass. Its step scatters from glass to glass by 0.6 to 1.2 V, depending on the layer, so only the mean of many is a prediction. A state's shares are as the DFT code divides it among the atoms, and another division would give other shares.", "zero_of_the_shifts": "The blank only adds HfO₂ to HfO₂, which should shift nothing, yet its vacuum step lies 0.26 ± 0.05 V from that of the stack with no layer, for an unknown cause. So the zero of these shifts is unsure by about that much, and those from the blank were mostly more negative than the measured ones.", "threshold_shift_of_all_cells_V": {"mean": -0.454, "standard_error": 0.081, "cells": 127, "mean_from_the_stack_with_no_layer": -0.193}, "r2SCAN": {"vacuum_step_hafnia_less_silica_eV": -1.223, "slab_gap_eV": 3.811, "highest_filled_state_shares": {"Si": 0.04, "O": 0.94, "Hf": 0.0, "Ga": 0.0, "Ca": 0.02}, "lowest_empty_state_shares": {"Si": 0.05, "O": 0.59, "Hf": 0.2, "Ga": 0.08, "Ca": 0.08}, "threshold_shift_V": -0.173, "largest_force_left_eV_per_angstrom": 0.109, "dopants": {"Ca": {"effective_coordination_number": 4.21, "oxygen_bond_angstrom": 2.299, "share_of_its_oxygens_on_Si": 0.73, "share_of_its_oxygens_on_Hf": 0.4}, "Ga": {"effective_coordination_number": 4.3, "oxygen_bond_angstrom": 1.876, "share_of_its_oxygens_on_Si": 0.31, "share_of_its_oxygens_on_Hf": 0.81}}, "Si_O_Si_bridges": 40, "oxygens_on_one_Si": 16, "O_O_bonds": 0}, "structure_from_the_learned_potentials": {"cell_angstrom": [10.5, 10.5, 28.0], "elements": "Si O O Si O O O O O O O O O O Si O O O O Si O Si O Si O O O Si O O Si O Si Si O O O O O Si O O Si Si Si Si Si O O O O O O Si Si O O O Si Si Si Si O O O O O O Si Si O O O O Hf O O Hf Hf O O Hf O O O O O Hf Hf O O Hf Hf O O Hf O O O O O Hf O O O Hf Hf Hf O O Hf O O O Hf O O O O O O O O Hf O Hf Hf Hf Hf O O O O O O O O Hf Hf Hf Hf O O O O O O Ga O Ga Ga O Ga O Ca O Ca O Ca Ca O O", "tags": "100111110011010010000000101011011001100100010100000110010011110011111001221221222221111112221121211121212221121212221122112211212111221212221111111111111111111111", "positions_angstrom": [[4.811, 5.209, 9.512], [6.033, 1.217, 6.062], [3.886, 8.082, 8.378], [9.013, 2.162, 13.964], [1.116, 1.524, 11.786], [9.553, 6.024, 12.495], [9.688, 1.194, 10.039], [5.776, 3.98, 9.982], [4.447, 2.524, 7.788], [1.002, 2.716, 5.025], [3.509, 2.659, 12.23], [7.177, 1.861, 10.088], [8.086, 0.843, 7.747], [1.585, 7.485, 9.547], [3.244, 1.565, 8.318], [6.092, 9.52, 7.594], [9.421, 3.618, 13.412], [9.304, 9.105, 7.796], [6.905, 5.936, 5.79], [1.547, 9.244, 5.628], [5.449, 5.414, 8.04], [9.769, 4.477, 8.257], [0.288, 3.91, 7.157], [2.596, 6.413, 5.752], [9.252, 8.051, 17.187], [10.462, 9.365, 5.349], [7.913, 9.855, 10.208], [6.982, 0.121, 6.764], [7.472, 5.217, 13.983], [5.068, 6.462, 10.49], [2.14, 1.703, 5.64], [7.433, 1.926, 14.283], [5.295, 6.951, 12.029], [4.805, 9.402, 8.565], [7.857, 9.764, 5.696], [8.625, 3.685, 9.113], [1.657, 6.011, 11.576], [8.753, 5.523, 7.567], [1.642, 5.239, 5.154], [2.668, 1.617, 11.378], [5.622, 3.816, 5.889], [9.032, 7.354, 5.733], [8.516, 5.862, 6.003], [9.577, 8.206, 15.564], [4.952, 2.414, 6.238], [10.272, 0.663, 11.468], [9.152, 8.893, 6.161], [4.192, 6.049, 5.732], [2.104, 0.169, 5.088], [2.278, 7.878, 5.046], [9.487, 4.816, 5.142], [2.801, 1.934, 9.802], [10.47, 9.56, 11.442], [5.515, 5.344, 6.405], [2.284, 7.912, 8.129], [5.175, 9.618, 10.129], [2.138, 6.531, 7.306], [2.01, 1.713, 7.276], [8.201, 0.737, 9.432], [1.703, 5.785, 9.995], [8.504, 4.853, 12.798], [7.334, 3.466, 10.135], [3.814, 0.082, 8.156], [1.738, 9.137, 7.232], [7.766, 4.199, 11.514], [8.169, 8.615, 14.84], [4.772, 5.698, 13.007], [3.203, 0.059, 11.618], [4.7, 9.847, 11.662], [0.465, 4.179, 5.567], [3.65, 2.209, 5.29], [4.277, 8.318, 12.186], [7.302, 10.004, 22.909], [2.054, 2.993, 22.926], [7.98, 8.045, 18.939], [2.054, 9.998, 22.914], [4.497, 6.49, 22.975], [2.248, 8.567, 18.807], [5.926, 2.994, 21.435], [9.741, 2.997, 22.972], [7.301, 3.001, 22.902], [0.681, 9.999, 21.442], [9.743, 6.501, 22.966], [3.17, 2.722, 18.704], [5.997, 0.011, 19.14], [8.113, 0.284, 16.878], [3.915, 8.264, 17.769], [5.599, 1.394, 14.586], [7.562, 4.638, 18.641], [2.054, 6.501, 22.925], [4.498, 2.988, 22.97], [0.683, 3.0, 21.451], [2.348, 4.55, 18.924], [0.572, 1.258, 17.418], [10.067, 4.748, 21.157], [5.168, 6.775, 17.646], [2.09, 8.246, 20.963], [3.878, 5.573, 18.494], [0.924, 9.984, 19.398], [6.387, 5.007, 16.997], [7.338, 8.248, 20.958], [10.464, 6.382, 17.59], [10.065, 8.25, 21.151], [3.179, 0.095, 18.467], [2.093, 4.751, 20.97], [8.596, 8.249, 22.54], [3.346, 1.241, 22.548], [7.769, 0.944, 18.919], [4.868, 3.439, 14.45], [7.34, 4.756, 20.953], [4.712, 1.472, 18.383], [4.497, 9.991, 22.973], [1.149, 6.469, 19.303], [9.743, 9.999, 22.965], [8.593, 1.248, 22.536], [7.337, 1.249, 20.951], [1.396, 7.858, 17.177], [6.13, 2.878, 19.234], [10.066, 1.252, 21.152], [4.81, 1.242, 21.151], [2.07, 4.632, 14.052], [5.596, 9.982, 15.139], [4.815, 4.745, 21.16], [3.346, 8.24, 22.548], [8.709, 9.844, 19.371], [0.819, 6.032, 13.564], [8.593, 4.748, 22.54], [5.853, 5.107, 15.011], [5.928, 9.994, 21.44], [0.742, 3.007, 19.297], [0.044, 9.502, 15.348], [6.397, 6.473, 19.301], [2.09, 1.253, 20.963], [4.814, 8.242, 21.157], [9.8, 2.05, 15.4], [7.303, 6.5, 22.919], [8.947, 6.295, 19.068], [0.684, 6.499, 21.448], [5.932, 6.495, 21.445], [3.349, 4.742, 22.553], [10.286, 3.162, 17.417], [8.643, 2.78, 18.566], [6.675, 8.244, 17.426], [1.167, 4.669, 17.255], [5.639, 0.222, 12.615], [9.314, 1.003, 12.812], [4.782, 6.651, 15.634], [1.735, 1.198, 18.967], [10.228, 6.731, 15.286], [7.013, 9.428, 16.084], [9.915, 0.379, 16.312], [3.135, 5.086, 9.532], [3.591, 4.17, 13.245], [1.791, 7.677, 13.769], [1.94, 8.479, 11.775], [6.743, 7.518, 12.272], [9.346, 8.271, 9.7], [0.33, 5.172, 9.35], [7.718, 9.456, 12.582], [3.021, 8.173, 15.571], [5.273, 1.704, 16.536], [9.085, 4.779, 17.164]]}, "structure_after_r2SCAN": {"cell_angstrom": [10.5, 10.5, 28.0], "elements": "Si O O Si O O O O O O O O O O Si O O O O Si O Si O Si O O O Si O O Si O Si Si O O O O O Si O O Si Si Si Si Si O O O O O O Si Si O O O Si Si Si Si O O O O O O Si Si O O O O Hf O O Hf Hf O O Hf O O O O O Hf Hf O O Hf Hf O O Hf O O O O O Hf O O O Hf Hf Hf O O Hf O O O Hf O O O O O O O O Hf O Hf Hf Hf Hf O O O O O O O O Hf Hf Hf Hf O O O O O O Ga O Ga Ga O Ga O Ca O Ca O Ca Ca O O", "tags": "100111110011010010000000101011011001100100010100000110010011110011111001221221222221111112221121211121212221121212221122112211212111221212221111111111111111111111", "positions_angstrom": [[4.804, 5.103, 9.474], [6.033, 1.217, 6.062], [3.886, 8.082, 8.378], [9.151, 1.977, 13.833], [1.156, 1.345, 11.783], [9.76, 5.831, 12.332], [9.755, 1.091, 9.98], [5.801, 3.898, 9.939], [4.447, 2.524, 7.788], [1.002, 2.716, 5.025], [3.604, 2.441, 12.197], [7.232, 1.782, 10.083], [8.086, 0.843, 7.747], [1.606, 7.416, 9.531], [3.244, 1.565, 8.318], [6.092, 9.52, 7.594], [9.58, 3.407, 13.229], [9.304, 9.105, 7.796], [6.905, 5.936, 5.79], [1.547, 9.244, 5.628], [5.449, 5.414, 8.04], [9.769, 4.477, 8.257], [0.288, 3.91, 7.157], [2.596, 6.413, 5.752], [9.56, 7.727, 17.003], [10.462, 9.365, 5.349], [7.964, 9.78, 10.2], [6.982, 0.121, 6.764], [7.738, 5.096, 13.919], [4.986, 6.364, 10.451], [2.14, 1.703, 5.64], [7.583, 1.84, 14.224], [5.37, 6.792, 11.973], [4.805, 9.402, 8.565], [7.857, 9.764, 5.696], [8.635, 3.633, 9.062], [1.835, 5.858, 11.479], [8.753, 5.523, 7.567], [1.642, 5.239, 5.154], [2.7, 1.455, 11.357], [5.622, 3.816, 5.889], [9.032, 7.354, 5.733], [8.516, 5.862, 6.003], [9.823, 7.88, 15.378], [4.952, 2.414, 6.238], [10.326, 0.49, 11.384], [9.152, 8.893, 6.161], [4.192, 6.049, 5.732], [2.104, 0.169, 5.088], [2.278, 7.878, 5.046], [9.487, 4.816, 5.142], [2.772, 1.868, 9.802], [10.552, 9.396, 11.321], [5.515, 5.344, 6.405], [2.284, 7.912, 8.129], [5.236, 9.53, 10.107], [2.138, 6.531, 7.306], [2.01, 1.713, 7.276], [8.249, 0.658, 9.414], [1.758, 5.704, 9.9], [8.689, 4.698, 12.684], [7.361, 3.386, 10.097], [3.814, 0.082, 8.156], [1.738, 9.137, 7.232], [7.808, 4.12, 11.46], [8.411, 8.273, 14.667], [4.924, 5.489, 12.915], [3.235, -0.113, 11.556], [4.746, 9.715, 11.627], [0.465, 4.179, 5.567], [3.65, 2.209, 5.29], [4.391, 8.193, 12.202], [7.604, 9.586, 22.67], [2.356, 2.574, 22.688], [8.286, 7.668, 18.723], [2.356, 9.579, 22.676], [4.799, 6.071, 22.737], [2.512, 8.143, 18.573], [6.228, 2.575, 21.196], [10.043, 2.578, 22.734], [7.603, 2.582, 22.664], [0.983, 9.58, 21.204], [10.045, 6.082, 22.728], [3.465, 2.351, 18.539], [6.285, -0.399, 18.912], [8.381, -0.034, 16.642], [4.216, 7.921, 17.599], [5.783, 1.163, 14.445], [7.85, 4.249, 18.417], [2.356, 6.082, 22.686], [4.8, 2.569, 22.732], [0.985, 2.581, 21.213], [2.63, 4.158, 18.687], [0.882, 0.888, 17.129], [10.369, 4.329, 20.918], [5.448, 6.427, 17.48], [2.392, 7.827, 20.724], [4.131, 5.233, 18.296], [1.195, 9.576, 19.15], [6.64, 4.641, 16.805], [7.64, 7.829, 20.719], [10.739, 5.998, 17.348], [10.367, 7.831, 20.912], [3.429, -0.299, 18.221], [2.395, 4.332, 20.731], [8.898, 7.83, 22.301], [3.648, 0.822, 22.309], [8.045, 0.57, 18.688], [5.052, 3.185, 14.331], [7.642, 4.337, 20.715], [4.958, 1.056, 18.232], [4.799, 9.572, 22.734], [1.428, 6.082, 19.062], [10.045, 9.58, 22.727], [8.895, 0.83, 22.298], [7.639, 0.83, 20.712], [1.702, 7.452, 16.92], [6.432, 2.461, 19.007], [10.368, 0.833, 20.914], [5.112, 0.823, 20.913], [2.224, 4.354, 13.966], [5.94, 9.691, 14.878], [5.117, 4.326, 20.921], [3.648, 7.821, 22.31], [8.995, 9.477, 19.131], [1.031, 5.776, 13.422], [8.895, 4.329, 22.301], [6.094, 4.82, 14.86], [6.23, 9.575, 21.202], [1.025, 2.581, 19.056], [0.285, 9.166, 15.099], [6.702, 6.075, 19.084], [2.392, 0.834, 20.724], [5.116, 7.823, 20.919], [10.028, 1.768, 15.199], [7.605, 6.081, 22.68], [9.248, 5.911, 18.838], [0.986, 6.08, 21.209], [6.234, 6.076, 21.207], [3.651, 4.323, 22.314], [10.547, 2.785, 17.179], [8.934, 2.403, 18.356], [6.965, 7.879, 17.226], [1.431, 4.277, 17.034], [5.693, 0.128, 12.525], [9.342, 0.78, 12.708], [5.064, 6.368, 15.477], [1.986, 0.794, 18.716], [10.425, 6.387, 15.105], [7.268, 9.098, 15.914], [10.173, 0.054, 16.054], [3.139, 4.951, 9.391], [3.766, 3.954, 13.18], [2.017, 7.398, 13.676], [2.002, 8.326, 11.742], [6.847, 7.322, 12.105], [9.342, 8.15, 9.657], [0.326, 5.154, 9.343], [7.76, 9.253, 12.562], [3.365, 7.91, 15.374], [5.433, 1.327, 16.377], [9.35, 4.4, 16.928]]}, "run_times": ["melt and quench of 2 cells with the learned potential PET-MAD, 64 runs (162 atoms): 1,924 to 5,153 s each on 4 vCPUs (AMD EPYC, Intel Xeon).", "r²SCAN relaxation, 127 runs (162 atoms): 104 to 951 s each on 16 vCPUs (AMD EPYC, Intel Xeon).", "HSE06 single point, 4 runs (162 atoms): 453 to 1,264 s each on 16 vCPUs (AMD EPYC, Intel Xeon)."]}